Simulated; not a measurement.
{"formula": "Sn0.619Ge0.381O2", "space_group": "P4_2/mnm", "property": "random alloy", "of": {"alloy": "Sn1-xGexO2", "x": 0.381}, "method": {"name": "r²SCAN on a special quasirandom cell of 126 atoms, at 0 K and without the entropy of mixing; the gap is HSE06's without spin–orbit coupling, self-consistent on one k-point, plus what a dense mesh adds in the end members, and with degenerate band edges averaged", "program": "The DFT code, and icet 4.0 for the arrangement", "known_error": "In our tests on 31 oxides and halides of Zn, Cd, Ga, In, Ge, Sn or Sb, HSE06's gap was nearly always narrower than the measured one, by 0.55 eV on average; in 15 alloys, mostly of tetrahedral semiconductors, its bowing was 0.2 eV off on average."}, "notes": ["The distances are means over each shared site's 6 nearest atoms.", "The formation energy is relative to grey Sn, diamond Ge and O₂ molecules.", "Our list of phases has no other structure of this formula, so none was compared."], "structure": {"cell": {"a": 4.63, "c": 3.079}, "sites": [[{"Sn": 0.619, "Ge": 0.381}, "2a", 0, 0, 0], ["O", "4f", 0.306, 0.306, 0]], "relaxed_in": "r²SCAN", "starting_structure": "one between the relaxed SnO2 and GeO2, both begun in the structure of SnO2, which is a measured one from the Crystallography Open Database"}, "values": {"band_gap_eV": 2.94, "band_gap_with_spin_orbit_eV": 2.94, "gap_type": "direct", "valence_top_at": "Γ", "conduction_bottom_at": "Γ", "bowing_at_this_x_eV": 1.03, "end_members_gaps_in_this_structure_eV": {"SnO2": 2.84, "GeO2": 3.74}, "mixing_energy_meV_per_atom": 39.8, "interaction_parameter_eV_per_shared_site": 0.506, "formation_energy_eV_per_atom": -1.81, "density_g_per_cm3": 6.7, "volume_Å3_per_atom": 11.0, "volume_above_vegards_law_percent": 0.3, "mean_nearest_neighbour_distances_Å": {"Sn–O": 2.05, "Ge–O": 1.92}}, "ground_state": {"method": "r²SCAN", "program": "dft", "energy_above_hull_meV_per_atom": 40}, "notes_on_the_results": {"notes": ["The structure is the supercell's average, in SnO2's symmetry, and the atoms lie up to 0.23 Å from its sites. A learned potential took the relaxation's first steps, and DFT finished it."]}, "run_times": {"this_property": ["r²SCAN single point, 7 runs (6 atoms): from 2 s (72 k-points) to 7 s (160 k-points, spin-polarised) on 4 vCPUs, summing to 30 s.", "r²SCAN relaxation, 2 runs (6 atoms, 4 steps): 6 s (175 k-points) and 8 s (160 k-points) on 4 vCPUs.", "r²SCAN relaxation (126 atoms, 2×2×2 k-mesh, 5 steps): 9.5 min on 16 vCPUs (AMD EPYC).", "r²SCAN single point with band energies, 6 runs (6 atoms): from 2 s (160 k-points, bands at 3 k-points) to 4 s (175 k-points, bands at 93 k-points) on 4 vCPUs, summing to 16 s.", "r²SCAN single point with band energies (126 atoms, 1 k-point, bands at 1 k-point): 47 s on 16 vCPUs (AMD EPYC).", "r²SCAN+SOC single point with band energies, 3 runs (6 atoms): from 9 s (21 k-points, bands at 1 k-point) to 10 s (72 k-points, bands at 9 k-points) on 4 vCPUs, summing to 28 s.", "The learned potential PET-MAD, first guess at the structure, which DFT may not use (6 atoms): 22 s on 4 vCPUs (Intel Xeon).", "The learned potential PET-MAD, relaxations of the shaken end members, with the choice of their supercell (126 atoms): 35 s on 4 vCPUs (Intel Xeon).", "HSE06 single point with band energies, 4 runs (6 atoms, bands at 1 k-point): from 12 s (200 k-points) to 17 s (175 k-points) on 16 vCPUs (AMD EPYC), summing to 57 s.", "icet and the learned potential PET-MAD, search for a special quasirandom structure, and its relaxation to start DFT from (126 atoms): 57 s on 4 vCPUs (AMD EPYC).", "HSE06 single point with unfolded bands (126 atoms, 1 k-point, bands at 1 k-point): 19 min on 16 vCPUs (Intel Xeon).", "Together these used 8.3 vCPU-hours.", "Of these, the runs added for a random alloy's supercell used 8.3 vCPU-hours.", "Its runs, timed or not, include those on its pure end members."]}}